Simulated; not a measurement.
{"material": "amorphous La₂O₃", "defect": "Be in place of La", "method": "These results are calculated by density functional theory, in the hybrid HSE06 unless a key names another functional. The film is modelled by 6 periodic cells, with no surface, which were chosen from 9 for a low energy and a wide gap. First the learned potential PET-MAD-S 1.6 quenched them from the melt at about 400 K/ps, with springs to keep hot anions from pairing. r²SCAN then aged each by keeping whichever of over 100 local disturbances lowered it, and r²SCAN+rVV10 relaxed it to zero stress. Plain r²SCAN then relaxed its atoms once more. Each site is a random La atom of a cell. The film only relaxes about the defect, and isn't melted or annealed with it, so an impurity that was there during growth may be bonded otherwise. Our plane-wave PAW DFT code relaxed each charge at fixed volume and spin, first in r²SCAN (500 eV) from distorted starts and from the neighbouring charges' structures, and then in HSE06 (450 eV) from the best of those, at Γ. Spin–orbit coupling and zero-point motion are left out. Charged cells have Kumagai and Oba's correction, and vertical levels that of Gake et al., both in our own code, with the film's dielectric constants from perturbation theory in r²SCAN, at Γ in one to three of its cells.", "known_error": "In our tests, mostly on vacancies, H and main-group guests in oxides and nitrides, a site's thermodynamic level in HSE06 moved by 0.05 eV in VASP at the same structures (root mean square), by 0.2 in a cell four times as large, and by 0.2 with 60% more starts, which moved a mean of six sites by 0.1. Most hardly moved, and a few by 1 eV or more. Those starts moved HSE06's vertical levels by 0.4 eV, and formation energies in both HSE06 and r²SCAN by 0.2, apart from two sites in Si₃N₄. Where we compared them, HSE06's gaps of such cells lay from about 1.5 eV under measured ones (SiO₂ and AlN) to about 1 over (Nb₂O₅), so whether a level near an edge is in a real film's gap isn't settled.", "check_against_measurements": "In HSE06, eleven vertical levels in amorphous oxides were 0.9 eV from measured absorption, photoemission and detrapping energies (root mean square), which misses our bar of 0.6, though an absorption also has the attraction that these leave out. The error in a change was 1.2 eV, against 2.1 for predicting none. HSE06's thermodynamic levels in two silicate glasses failed against redox potentials in melts: under 80% of pairs were in order, and changes were worse than predicting none. A melt compensates each charge and these cells don't, and the errors follow the defect's charge, by about 1 eV for each unit.", "definitions": "A level is the Fermi level at which two relaxed charges are equal in energy, whatever barrier lies between them. A vertical level keeps the atoms of its first charge, and has no attraction between electron and hole. Each method's edges are its own highest filled and lowest empty levels of the same cell with nothing added. They can be tail states, and they and the film's own traps can lie on the miscoordinated atoms that a fast quench leaves. U is the level at which a charge gains an electron less that at which it loses one. It is given only at sites where every carrier is on or beside the defect, and the spin on the Be changes in both steps with no bond between anions made or broken, so its mean needn't be the difference of the mean levels. A carrier counts as spread if under about half of it lies in a sphere of 15 atoms' volume. So small a cell can't hold a shallow, hydrogen-like state. A state with no unpaired electron is spin-restricted. Each method has its own state of each charge, which is the lowest that it found, except that one with a spread carrier has to be 0.7 eV lower to count, and one with a carrier trapped elsewhere 0.5 eV. Charges that weren't tried can be lower, as the film itself can trap further carriers. A bond is any contact within 0.45 Å of the covalent radii's sum that no third atom bridges at over 80°. Formation energies have the Fermi level at the method's own valence edge, and exchange atoms with hcp Be and double hcp La. They leave out what the glass itself gained, where undoing the defect shows a gain. If the Be held all the change, its formal valence would be the charge plus 3. An atom's spin or share is that in its Voronoi cell.", "charges_tried": ["0", "−1"], "site": "1 of 6", "place_angstrom": [11.43, 6.48, 1.63], "bonds_of_the_La_that_was_there_in_r2scan": "O at 2.31, O at 2.34, O at 2.39, O at 2.43, O at 2.46, O at 2.58 Å", "the_host_cells_atoms_by_number_of_bonds_in_r2scan": {"La": {"5": 2, "6": 22, "7": 17, "8": 1}, "O": {"3": 2, "4": 44, "5": 15, "6": 2}}, "structure_before_relaxing_made_from_the_r2scan_host": {"lattice_angstrom": [[12.027, 0.23, 0.23], [0.225, 12.414, -0.317], [0.245, -0.328, 12.133]], "positions_angstrom": {"La1": [8.21, 11.82, 6.51], "La2": [6.06, 0.1, 10.28], "La3": [2.31, 11.12, 9.7], "La4": [4.23, 10.18, 3.52], "La5": [5.82, 3.58, 11.82], "La6": [10.24, 11.91, 10.28], "La7": [8.06, 4.83, 2.61], "La8": [2.68, 5.59, 10.48], "La9": [1.64, 2.22, 10.28], "La10": [10.46, 7.85, 5.32], "La11": [8.44, 8.94, 8.68], "La12": [3.69, 0.41, 1.14], "La13": [8.68, 6.9, 11.78], "La14": [6.08, 7.59, 5.55], "La15": [1.89, 1.33, 4.78], "La16": [4.69, 2.47, 7.89], "La17": [1.86, 6.72, 3.96], "La18": [10.92, 2.04, 8.06], "La19": [7.89, 3.05, 5.91], "La20": [10.48, 9.98, 0.78], "La21": [12.02, 8.44, 9.94], "La22": [5.65, 0.74, 4.33], "La23": [10.21, 0.74, 4.25], "La24": [6.44, 10.21, 0.36], "La25": [6.69, 5.4, 8.74], "La26": [4.8, 11.11, 6.89], "La27": [12.77, 10.44, 3.64], "La28": [10.15, 3.08, 11.61], "La29": [5.02, 7.0, 1.94], "La30": [11.16, 4.2, 4.68], "La31": [8.05, 9.98, 3.64], "La32": [2.45, 8.18, 7.1], "La33": [12.13, 0.87, 1.32], "La34": [2.09, 3.74, 1.67], "La35": [10.75, 5.68, 8.29], "La36": [7.64, 1.15, 1.41], "La37": [1.79, 4.49, 6.97], "La38": [4.96, 8.41, 9.93], "La39": [-0.36, 10.62, 6.63], "La40": [4.68, 4.27, 4.52], "La41": [2.13, 8.89, 0.52], "O42": [6.67, 15.31, 3.55], "O43": [10.18, 0.83, 12.66], "O44": [6.18, 3.08, 9.66], "O45": [8.02, 11.68, 11.45], "O46": [12.71, 5.19, 3.24], "O47": [3.74, 9.72, 8.36], "O48": [10.08, 10.51, 5.04], "O49": [8.19, 8.41, 5.53], "O50": [3.61, -0.27, 5.23], "O51": [4.93, 5.98, 10.16], "O52": [11.24, 11.61, 2.31], "O53": [4.13, 9.05, 5.65], "O54": [0.99, 9.72, 8.24], "O55": [7.79, 3.27, 0.75], "O56": [0.81, 8.76, 5.38], "O57": [8.37, 9.17, 1.33], "O58": [9.26, 3.05, 3.93], "O59": [9.66, 4.15, 6.99], "O60": [2.84, 3.67, 8.86], "O61": [6.36, 1.2, 6.61], "O62": [0.34, 0.31, 9.21], "O63": [3.15, 6.08, 5.79], "O64": [12.26, -0.14, 5.5], "O65": [0.18, 1.83, 3.12], "O66": [6.65, 5.93, 0.74], "O67": [6.82, 10.91, 8.23], "O68": [5.76, 1.3, 12.34], "O69": [12.46, 2.97, 6.36], "O70": [11.65, 3.73, 9.54], "O71": [9.92, 6.11, 3.69], "O72": [10.47, 8.05, 7.76], "O73": [12.19, 3.25, 0.33], "O74": [6.25, 5.93, 3.83], "O75": [5.4, -0.7, 2.39], "O76": [9.75, 11.13, 8.1], "O77": [3.37, 2.08, 2.91], "O78": [2.57, 8.07, 10.4], "O79": [2.37, 11.26, 1.96], "O80": [3.37, 2.91, 5.96], "O81": [1.17, 6.3, 8.57], "O82": [11.95, 6.03, 6.03], "O83": [6.0, 8.74, 3.21], "O84": [3.52, 5.35, 2.78], "O85": [7.18, 8.46, 10.69], "O86": [1.92, 6.2, 12.65], "O87": [3.96, 0.41, 8.9], "O88": [8.23, 12.45, 3.33], "O89": [9.57, 5.42, 0.74], "O90": [2.79, 8.46, 2.81], "O91": [9.47, 1.61, 9.86], "O92": [2.41, 12.83, 11.41], "O93": [6.44, 10.93, 5.06], "O94": [6.06, 4.38, 6.74], "O95": [6.32, 7.57, 7.95], "O96": [8.83, 6.16, 9.56], "O97": [11.71, 8.67, 2.54], "O98": [3.4, 3.55, 11.76], "O99": [4.47, 8.76, 0.38], "O100": [9.95, 9.49, 10.46], "O101": [0.57, 10.22, 11.31], "O102": [11.13, 7.52, 11.95], "O103": [4.73, -1.43, 11.38], "O104": [9.4, 1.2, 6.42], "Be105": [11.43, 6.48, 1.63]}}, "gap_in_hse06_ev": 4.92, "gap_in_r2scan_ev": 3.86, "levels": [{"charges": "0/−1", "above_valence_edge_in_hse06_ev": 0.82, "below_conduction_edge_in_hse06_ev": 4.11, "above_valence_edge_in_r2scan_ev": 0.24, "notes_on_hse06": ["Here the spin changes on the atoms beside the Be, and hardly on the Be itself."]}], "vertical_levels": [{"from_charge": "0", "to_charge": "−1", "above_valence_edge_in_hse06_ev": 2.42, "below_conduction_edge_in_hse06_ev": 2.5}], "states_in_hse06": [{"charge": "0", "unpaired_electrons": 1, "carriers": "on or beside the defect", "lowest_of_the_charges_tried_at_fermi_levels": "below 0.82 eV", "formation_energy_in_r2scan_ev": 4.29, "bonds_of_the_added_Be": "O at 1.62, O at 1.66, O at 1.68, O at 1.72 Å", "atoms_with_most_spin": [{"atom": "O89", "spin": 0.69, "from_the_added_atom_angstrom": 1.7, "bonds": "Be at 1.68, La at 2.68, La at 2.70, La at 2.70 Å"}, {"atom": "O71", "spin": 0.19, "from_the_added_atom_angstrom": 3.8, "bonds": "La at 2.38, La at 2.41, La at 2.45 Å"}, {"atom": "O86", "spin": 0.14, "from_the_added_atom_angstrom": 1.7, "bonds": "Be at 1.66, La at 2.41, La at 2.62, La at 2.63 Å"}], "other_minima": [{"uncorrected_energy_over_this_in_hse06_ev": 0.14, "unpaired_electrons": 1, "carriers": "some trapped elsewhere in the film"}, {"uncorrected_energy_over_this_in_hse06_ev": 0.24, "unpaired_electrons": 1}, {"uncorrected_energy_over_this_in_hse06_ev": 0.45, "unpaired_electrons": 1}, {"uncorrected_energy_over_this_in_hse06_ev": 0.57, "unpaired_electrons": 1}], "unpaired_electrons_tried_in_either_method": [1], "starts": {"HSE06": 5, "r²SCAN": 13}, "largest_force_ev_per_angstrom": 0.033, "relaxed_positions_of_atoms_that_moved_over_0.15_angstrom": {"La2": [5.93, 0.24, 10.32], "La3": [2.14, 11.04, 9.66], "La5": [5.56, 3.61, 12.06], "La7": [7.93, 4.76, 2.86], "La9": [1.74, 2.16, 10.14], "La10": [10.26, 7.8, 5.52], "La13": [8.83, 6.99, 11.83], "La14": [6.03, 7.48, 5.67], "La16": [4.74, 2.62, 7.86], "La17": [1.58, 6.79, 3.84], "La18": [11.04, 1.96, 7.87], "La25": [6.77, 5.32, 9.07], "La28": [10.09, 3.04, 11.32], "La29": [5.23, 7.05, 1.96], "La30": [11.26, 4.32, 4.51], "La33": [12.03, 0.93, 1.16], "La34": [1.67, 4.12, 1.39], "La35": [10.78, 5.48, 8.35], "La37": [1.86, 4.55, 6.7], "La40": [4.37, 4.13, 4.02], "La41": [2.33, 8.86, 0.66], "O43": [10.11, 0.85, 12.5], "O44": [6.02, 3.08, 9.87], "O46": [13.84, 4.68, 3.98], "O48": [10.23, 10.26, 4.91], "O49": [8.08, 8.54, 5.86], "O51": [4.86, 5.97, 10.29], "O53": [4.24, 9.11, 5.77], "O54": [0.87, 9.54, 8.2], "O55": [7.98, 3.4, 0.81], "O57": [8.42, 9.33, 1.42], "O59": [9.77, 4.03, 6.99], "O60": [2.81, 3.77, 8.71], "O62": [0.36, 0.06, 8.85], "O63": [3.09, 6.29, 5.68], "O65": [0.2, 1.85, 2.95], "O66": [7.09, 6.1, 0.97], "O70": [11.73, 3.56, 9.45], "O71": [9.58, 6.05, 4.06], "O72": [10.24, 7.76, 7.93], "O73": [12.09, 3.14, 0.11], "O74": [6.07, 5.84, 3.93], "O76": [9.74, 10.96, 8.06], "O77": [3.65, 1.82, 3.04], "O79": [2.43, 11.0, 1.96], "O83": [6.11, 8.69, 3.44], "O84": [4.11, 4.92, 1.81], "O85": [7.24, 8.3, 10.7], "O86": [1.69, 6.07, 12.77], "O89": [11.73, 6.01, 2.45], "O90": [3.12, 8.15, 2.81], "O91": [9.57, 1.53, 9.74], "O93": [6.44, 11.09, 5.09], "O94": [6.31, 4.37, 7.1], "O95": [6.33, 7.48, 8.11], "O96": [9.07, 5.45, 10.07], "O97": [12.23, 8.68, 2.19], "O98": [3.12, 3.49, 11.57], "O99": [4.63, 8.74, 0.36], "O100": [9.9, 9.23, 10.59], "O101": [0.29, 10.39, 11.14], "O102": [11.24, 7.28, 12.24], "Be105": [11.99, 7.22, 1.32]}}, {"charge": "−1", "unpaired_electrons": 0, "lowest_of_the_charges_tried_at_fermi_levels": "above 0.82 eV", "formation_energy_in_r2scan_ev": 4.53, "correction_included_in_hse06_ev": 0.26, "bonds_of_the_added_Be": "O at 1.65, O at 1.65, O at 1.70, O at 1.78 Å", "other_minima": [{"uncorrected_energy_over_this_in_hse06_ev": 0.19, "unpaired_electrons": 0}], "unpaired_electrons_tried_in_either_method": [0], "starts": {"HSE06": 2, "r²SCAN": 12}, "largest_force_ev_per_angstrom": 0.033, "relaxed_positions_of_atoms_that_moved_over_0.15_angstrom": {"La2": [5.93, 0.31, 10.31], "La5": [5.49, 3.67, 12.03], "La7": [7.85, 4.79, 2.91], "La8": [2.68, 5.59, 10.29], "La9": [1.71, 2.18, 10.15], "La10": [10.15, 7.76, 5.53], "La13": [8.82, 7.0, 11.89], "La14": [6.03, 7.5, 5.67], "La16": [4.7, 2.63, 7.84], "La17": [1.53, 6.84, 3.85], "La18": [10.99, 1.98, 7.9], "La20": [10.62, 9.89, 0.85], "La24": [6.52, 10.34, 0.28], "La25": [6.85, 5.26, 9.04], "La28": [10.09, 3.09, 11.34], "La29": [5.18, 7.09, 1.96], "La30": [11.25, 4.4, 4.36], "La33": [12.05, 1.01, 1.21], "La34": [1.61, 4.33, 1.37], "La35": [10.77, 5.5, 8.4], "La36": [7.7, 1.29, 1.36], "La37": [1.79, 4.55, 6.66], "La40": [4.31, 4.15, 4.01], "La41": [2.29, 8.89, 0.55], "O43": [10.15, 0.83, 12.5], "O44": [6.02, 3.03, 9.85], "O45": [7.99, 11.81, 11.35], "O46": [13.87, 4.67, 4.03], "O48": [10.2, 10.27, 4.9], "O49": [8.03, 8.66, 5.93], "O51": [4.99, 5.89, 10.34], "O53": [4.26, 9.11, 5.77], "O54": [0.87, 9.56, 8.25], "O55": [8.04, 3.43, 0.83], "O57": [8.42, 9.36, 1.43], "O59": [9.58, 3.98, 7.29], "O60": [2.78, 3.75, 8.67], "O62": [0.29, 0.09, 9.04], "O63": [3.05, 6.31, 5.73], "O66": [7.07, 6.12, 1.02], "O67": [6.78, 11.08, 8.28], "O68": [5.73, 1.41, 12.47], "O69": [12.36, 3.05, 6.21], "O70": [11.73, 3.57, 9.47], "O71": [9.29, 5.97, 4.36], "O72": [10.18, 7.76, 7.93], "O73": [12.08, 3.19, 0.15], "O74": [5.96, 5.87, 3.93], "O77": [3.65, 1.81, 3.07], "O79": [2.46, 11.07, 1.99], "O82": [11.87, 6.08, 5.9], "O83": [6.11, 8.71, 3.44], "O84": [4.05, 4.98, 1.79], "O85": [7.31, 8.37, 10.71], "O86": [1.72, 6.21, 12.48], "O87": [3.92, 0.56, 8.9], "O89": [11.92, 5.99, 2.51], "O90": [3.09, 8.2, 2.79], "O93": [6.41, 11.13, 5.07], "O94": [6.26, 4.37, 7.08], "O95": [6.38, 7.44, 8.13], "O96": [9.11, 5.43, 10.16], "O97": [12.27, 8.69, 2.21], "O98": [3.12, 3.52, 11.54], "O99": [4.65, 8.78, 0.32], "O100": [10.03, 9.36, 10.62], "O101": [0.68, 10.01, 11.31], "O102": [11.16, 7.24, 12.34], "Be105": [12.03, 7.15, 1.34]}}]}